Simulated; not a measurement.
{"property": "adsorption energy", "adsorbate": "EtCOOH", "adsorbate_name": "propionic acid", "adsorbate_formula": "C3H6O2", "surface": "bare CoSi₂(111), ending in a Si–Co–Si trilayer", "series": ["Adsorption of the carboxylic acids, RCOOH, on bare CoSi₂(111), ending in a Si–Co–Si trilayer, changing the group R", "Adsorption of ethyl compounds, EtX, on bare CoSi₂(111), ending in a Si–Co–Si trilayer, changing the head group X", "Adsorption of EtCOOH on bare silicides and aluminides, changing the compound"], "definition": "The energy of the slab with one adsorbate, less those of the relaxed clean slab and the free adsorbate, so that a negative one means binding. It has no zero-point, thermal or spin–orbit term.", "method": "Plane-wave PAW DFT, with a dipole correction and Gaussian smearing of 0.2 eV, extrapolated to none. r²SCAN+rVV10 relaxed the slabs at a cutoff of 570 eV with a shifted 3×3 mesh. rev-vdW-DF2 and vdW-DF2 each relaxed the lowest structure and its references again, with no search of its own (so a looser form may be lower in it) and with the slab scaled to its own lattice, at 510 eV (570 for vdW-DF2). The free adsorbate is in a box, at Γ with 0.01 eV of smearing, relaxed from a conformer that the learned potential OrbMol chose. The DFT code's cutoffs are the middle of a smooth edge, and its single points have its search for lower electronic states. The slab's runs have no spin.", "slab": "The slab was cut from the bulk crystal, with 3 Si–Co–Si trilayers. The lowest is held at the bulk's places. Its cell has 54 Si and 27 Co, and one adsorbate on one side, which is 0.91 per nm².", "search": "The learned potential PET-MAD with D3 and another learned potential proposed poses from 240 starts and 48 further moves. DFT took a few steps in 13 trials, and went on to relax 6. The search was for the whole molecule, and didn't look for its reactions, whose products may lie much lower. Starts were put in contact, so a barrier may lie between the gas and a structure here.", "known_errors": "This sort of face wasn't checked against measurements. On others r²SCAN+rVV10 mostly bound small adsorbates too strongly, with mean errors of 23% for atoms, radicals and CO on bare metals, 31% for other molecules there and 41% on bare conducting compounds. Against the RPA on its own structures, on Cu, Ru, Mo and TiN, r²SCAN+rVV10 bound molecules more strongly by 0.42 eV on average (44%, in 38 cases), and atoms and radicals by 0.45 eV (12%, in 17). rev-vdW-DF2 did so by 21% and 13%. In 70 random cases, two searches that were at least as thorough as this one differed by over 0.05 eV in five (by up to 1.2 eV, or about 50%), and in a sixth only one of them found a minimum with the molecule whole. So a lower structure is missed in a few per cent or more. In 25 cases, 1.3 to 2 times the area moved the energy by 0.02 eV on average (1%), and 0.19 at most. On ten metallic faces two more held layers moved CO's and O's energies by 0.06 eV on average (2%), and by 0.13 at most.", "adsorption_energy_eV": {"r²SCAN+rVV10": -1.1, "rev-vdW-DF2": -0.88, "vdW-DF2": -0.4}, "agreement": "The 3 functionals agree on the sign. They span 0.70 eV, or 64% of r²SCAN+rVV10's value.", "lower_product_from_another_start": {"about": "So in r²SCAN+rVV10 the whole adsorbate is at best metastable. The barrier to this wasn't calculated and may be high, and other products may lie lower.", "binding": "It is split into C3H5O (bonded to the surface's Co and Si) and OH (bonded to the surface's Si). Within the adsorbate 1 C–O bond opened.", "energy_from_the_same_zero_eV": {"r²SCAN+rVV10": -1.96, "rev-vdW-DF2": -1.59, "vdW-DF2": -1.05}}, "log10_of_the_desorption_rate_per_s": {"about": "Only an estimate, which takes the binding energy for the barrier. Its prefactor of 1e16 per second is assumed, and could be off by two or three powers of ten. Each 0.1 eV of error in the energy is about another, and r²SCAN+rVV10 mostly binds too strongly, so the true rate is probably higher, and may lie outside the range. A reaction may come first.", "150 °C": {"r²SCAN+rVV10": 3, "range_over_the_functionals": [3, 11]}, "300 °C": {"r²SCAN+rVV10": 6, "range_over_the_functionals": [6, 12]}}, "in_r²SCAN+rVV10": {"geometry": {"about": "A bond here is a distance within 0.4 Å of the sum of two covalent radii, or 0.3 Å with H.", "binding": "1 of its O is bonded to 1 Si of the surface.", "bonds_to_the_surface": {"adsorbate O (which had bonds to 1 C) to surface Si": {"ang": [1.81], "bond_index_ICOBI": [0.5]}}, "height_of_its_lowest_O_over_the_outermost_Si_ang": 1.72, "its_most_changed_bonds_free_and_adsorbed_ang": {"C–O": [[1.356, 1.287], [1.204, 1.261]], "O–H": [[0.968, 1.026]], "C–C": [[1.502, 1.488], [1.517, 1.519]]}, "largest_move_in_the_slab_but_for_H_ang": {"Co": 0.12}, "shortest_distance_to_its_periodic_images_ang": 7.6}, "parts_of_the_energy_eV": {"straining_the_slab": 0.06, "straining_the_adsorbate": 0.31, "joining_the_two_in_those_shapes": -1.47}, "rVV10's_term_within_the_whole_eV": -0.3, "bader_charges_e": {"net_on_the_adsorbate's_atoms": -0.17, "at_its_closest_bonds_before_and_after": {"adsorbate O (which had bonds to 1 C)": [-1.23, -1.39], "surface Si": [0.41, 0.92]}}, "dipole_of_the_free_adsorbate_debye": 1.65, "work_function_clean_and_covered_eV": [5.33, 4.01], "structure": {"about": "In Å, from the slab's nearest atom, with z along the outward normal.", "cell_ang": [[11.259, 0.0, 0.0], [-5.629, 9.75, 0.0], [0.0, 0.0, 29.0]], "adsorbate": ["C 0.07 1.67 4.16", "C 0.05 0.15 4.14", "C 0.03 -0.43 2.78", "O 0.01 0.34 1.78", "O 0.03 -1.72 2.70", "H 0.08 2.04 5.18", "H 0.94 2.06 3.64", "H -0.82 2.08 3.66", "H 0.92 -0.27 4.65", "H -0.82 -0.26 4.67", "H 0.01 -2.03 1.72"], "nearest_atoms_of_the_slab": ["Si 0.00 0.00 0.00", "Co 0.00 -2.18 -0.58", "Si 1.86 -3.26 0.08", "Si -1.87 -3.26 0.08", "Co 1.89 1.07 -0.70", "Co -1.89 1.07 -0.70", "Si 0.00 2.17 -1.35", "Si 1.89 -1.12 -1.36", "Si -1.89 -1.12 -1.36", "Si 1.89 3.23 0.04", "Si 0.00 -4.35 -1.38", "Si -1.89 3.23 0.04"]}}, "as_the_other_functionals_relaxed_it": {"rev-vdW-DF2": {"lattice_longer_by_percent": 0.8, "bond_from_its_O_to_Si_ang": 1.84}, "vdW-DF2": {"lattice_longer_by_percent": 3.1, "bond_from_its_O_to_Si_ang": 1.94}}, "orbital_levels_from_the_vacuum_eV": {"about": "An empty level within 1.2 eV of the vacuum is left out.", "r²SCAN+rVV10": {"free_adsorbate": {"highest_filled": -6.78}}}, "runs_below": "They are those on the slab with its adsorbate, and any that ran out of memory. The references' had like inputs, and are left out with their warnings. The first steps were stopped after six on purpose, which the DFT code can call a failure.", "run_times": ["relaxations with a learned potential, and not DFT (92 atoms): 33 s on one shared H100.", "search for poses with the learned potential PET-MAD-S 1.6.0 and D3 (92 atoms): 1,122 s on 16 vCPUs (Intel Xeon).", "r²SCAN+rVV10 first steps from several poses in the DFT code, 4 runs (92 atoms): 1,315 to 2,800 s each on 8 vCPUs (Intel Xeon).", "r²SCAN+rVV10 relaxation, 6 runs (92 atoms): 546 to 1,456 s each on 8 vCPUs (AMD EPYC, Intel Xeon).", "r²SCAN+rVV10 single point, 3 runs (92 atoms): 307 to 606 s each on 8 vCPUs (AMD EPYC).", "rev-vdW-DF2 relaxation, 2 runs (92 atoms): 269 to 460 s each on 8 vCPUs (AMD EPYC).", "rev-vdW-DF2 single point, 2 runs (92 atoms): 76 to 262 s each on 8 vCPUs (AMD EPYC, Intel Xeon).", "vdW-DF2 relaxation, 2 runs (92 atoms): 1,166 to 1,191 s each on 8 vCPUs (AMD EPYC, Intel Xeon).", "vdW-DF2 single point, 2 runs (92 atoms): 113 to 146 s each on 8 vCPUs (AMD EPYC, Intel Xeon)."]}